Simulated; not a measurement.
{"formula": "PrPd3S4", "space_group": "Pm-3n", "property": "orbital make-up of the electronic states", "method": {"name": "r²SCAN, with Löwdin's projections of the states", "program": "our DFT code", "known_error": "In our tests on 61 crystals, our DFT code and VASP agreed within 0.05 eV on a centre and 1 point on a share nine times in ten, but another choice of orbitals often changes a share by 10 to 60% of itself, and typically moves a centre by 0.1 eV, or by 0.3 for an early metal's d and 0.7 for a metal's p."}, "notes": ["Our DFT code projects the states on free atoms' orbitals, made orthogonal by Löwdin's method, and our own script averages over energy, so counts and shares are approximate.", "A shell's centre is the mean energy of the middle 80% of its filled states, over all its element's atoms, and its marks are the means around their 10% and 90% points. Its count includes its share of the bonds, so a formally empty shell has one too.", "Energies are from the Fermi level, and states are counted down to −12 eV, or −17 for Pr 5d and S 3p. A shell may have gaps between its marks, so its centre is a mean and needn't be a level. Weight in a distant band can pull a mark far out, and the centre too.", "Densities of states are of both spins, and are converged to about 5%, except beside narrow peaks and in dips. Those at the Fermi level are averaged over about 0.1 eV, so beside a steep edge they take in its tail.", "The rest of the states lies in shells that aren't named, such as most elements' outer s, or in no orbital, as between the atoms. Most metals' empty p shells aren't projected on, so their neighbours' counts and shares take in part of that weight.", "The d shell of Pr is wide enough to take in part of the neighbours' states, so its weight in the filled states and at the Fermi level can be too high.", "The remaining notes are on the crystal's structure and ground state.", "Pr is calculated as trivalent, with its 4f electrons held in the core, so their moment and levels are left out. Its PAW file is pslibrary's, regenerated with an added f projector that was set by agreement with VASP."], "structure": {"cell": {"a": 6.753}, "sites": [["Pr", "2a", 0, 0, 0], ["Pd", "6c", 0.25, 0, 0.5], ["S", "8e", 0.25, 0.25, 0.25]], "relaxed_in": "r²SCAN", "starting_structure": "a calculated one from the Materials Project"}, "values": {"filled_shells": {"Pr 5d": {"electrons_per_atom": 1.9, "centre_eV": null, "lower_mark_eV": null, "upper_mark_eV": -1.9}, "Pd 4d": {"electrons_per_atom": 9.0, "centre_eV": -3.15, "lower_mark_eV": -5.7, "upper_mark_eV": -1.6}, "S 3p": {"electrons_per_atom": 4.5, "centre_eV": -4.23, "lower_mark_eV": -6.3, "upper_mark_eV": -1.6}}, "states_at_the_fermi_level_per_eV_per_atom": 0.44, "mean_states_per_eV_per_atom_in_ranges_from_the_fermi_level": {"−1.5 to 0 eV": 0.34, "−0.3 to 0 eV": 0.3, "0 to 0.3 eV": 0.25, "0 to 1.5 eV": 0.34}, "shares_at_the_fermi_level_percent": {"Pd 4d": 46, "S 3p": 37, "Pr 5d": 1, "the rest": 17}, "states_at_the_fermi_level_per_eV_per_atom_of_its_element": {"Pr 5d": 0.02, "Pd 4d": 0.54, "S 3p": 0.32}}, "ground_state": {"method": "r²SCAN", "program": "our DFT code", "energy_above_hull_meV_per_atom": 0, "magnetic_order_without_4f_moments": "none"}, "notes_on_the_results": {"notes": ["Part of Pr 5d lies far down, among the s bands, which pull its lower mark down to −13.3 eV, and can pull its centre too, which comes out at −4.97 eV, so neither is given as a value.", "Within 1.5 eV of the Fermi level the density of states, per eV and atom and averaged over about 0.1 eV, is highest (1.17) at −1.45 eV. Within 1.5 eV of the Fermi level it is lowest (0.025) at −0.85 eV."]}, "run_times": {"this_property": ["Our DFT code, r²SCAN single point with density of states (16 atoms, 6×6×6 k-mesh, 10×10×10 k-mesh for the density of states): 19 s on 16 vCPUs (AMD EPYC)."]}}